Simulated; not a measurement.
{"formula": "AlAsO4", "space_group": "P3_121", "property": "band gap", "method": {"name": "HSE06, without phonons or spin–orbit coupling, but for the values that name the coupling", "program": "dft"}, "structure": {"cell": {"a": 5.035, "c": 11.265}, "sites": [["Al", "3a", 0.4576, 0, "1/3"], ["As", "3b", 0.4557, 0, "5/6"], ["O", "6c", 0.1087, 0.7019, 0.2809], ["O", "6c", 0.1178, 0.7138, 0.7866]], "relaxed_in": "r²SCAN", "starting_structure": "a measured one from the Crystallography Open Database"}, "values": {"band_gap_eV": 6.28, "gap_type": "indirect", "valence_top_at": "K", "conduction_bottom_at": "Γ", "least_direct_gap_eV": 6.35, "least_direct_gap_at": "Γ", "band_gap_with_spin_orbit_eV": 6.28}, "ground_state": {"method": "r²SCAN", "program": "dft", "energy_above_hull_meV_per_atom": 0, "band_gap_eV": 5.03, "magnetic_order": "none"}, "notes_on_the_results": {"notes": ["Spin–orbit coupling doesn't change the gap in r²SCAN on this structure, and so is taken not to change HSE06's."], "on_the_method": {"known_error": "In our tests on 19 crystals other than halides to which it gave over 6 eV, HSE06 missed the measured gap, mostly an edge of absorption, by 0.65 eV on average, and was usually too narrow."}}, "run_times": {"this_property": ["HSE06 single point with band energies (18 atoms, 36 k-points, bands at 1 k-point): 31 s on 16 vCPUs (AMD EPYC).", "r²SCAN+SOC single point with band energies (18 atoms, 50 k-points, with a search for the band edges): 4.3 min on 16 vCPUs (Intel Xeon).", "Together these used 77 vCPU-minutes.", "Of these, the runs added for a study of the band edges with spin–orbit coupling used 69 vCPU-minutes."]}}